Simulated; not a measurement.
{"formula": "Ti3SiN4", "space_group": "Pm-3m", "property": "magnetic ground state among collinear orders", "method": {"name": "r²SCAN", "program": "our DFT code", "known_error": "On metals with no moment on V to Ni or in an f shell in our tests, it told rightly whether a magnet has a net moment or is an antiferromagnet in 4 of 7, gave moments to 7 of 18 that have no magnetic order, and made weak magnets' moments several times too large. Its competing phases and elements may have used one too. Put on one zero, their energies agreed within 0.13 meV per atom in nine of ten, but about one magnetic run in fifty ended in another state."}, "notes": ["The moments are spins alone, and a site's is that within a sphere whose radius is about 0.4 of its atom's shortest bond."], "caution": "Some of these results are doubtful; see the notes after them.", "values": {"magnetic_order": "antiferromagnetic", "kind_of_order_is_decided_in_this_method": false, "net_moment_μB_per_formula_unit": 0.0, "site_moments_μB": {"Ti": [0.13, -0.13]}, "list_of_orders": [{"order": "the ground state's order (spins opposed in half of the Ti–Ti pairs at 2.99 Å and all at 4.23 Å)", "energy_meV_per_magnetic_atom": -1.7}, {"order": "parallel spins", "energy_meV_per_magnetic_atom": 0}, {"order": "no moments", "energy_meV_per_magnetic_atom": 0.7}]}, "structure": {"cell": {"a": 4.228}, "sites": [["Ti", "3c", 0, 0.5, 0.5], ["Si", "1a", 0, 0, 0], ["N", "1b", 0.5, 0.5, 0.5], ["N", "3d", 0.5, 0, 0]], "relaxed_in": "r²SCAN", "starting_structure": "an ordered model of a disordered alloy, made by putting other elements into a structure from the Materials Project or the Crystallography Open Database and relaxing it with the learned potential PET-OMat"}, "ground_state": {"method": "r²SCAN", "program": "our DFT code", "energy_above_hull_meV_per_atom": 467}, "repeats": [{"of": "relaxation and ground state", "report": ["VASP relaxed Ti₃SiN₄ again in r²SCAN, from our DFT code's structure and magnetic order, with VASP's own PAW files and energies of the elements. Our DFT code's values are in brackets.", "It has space group Pm-3m, with a = 4.229 Å (4.228 Å).", "Formation energy: −1.275 eV per atom (−1.270).", "Volume: 9.45 Å³ per atom (9.45).", "Gap: 0.00 eV (0.00).", "Largest site moment: 0.14 μB (0.13).", "The repeat started only from the ground state's magnetic order, so it doesn't test which order is lowest."], "run_times": {"this_calculation": ["The learned potential PET-OMat, finite-difference Hessian to precondition DFT's relaxation (16 atoms): 10 s on 4 vCPUs (AMD EPYC).", "VASP, r²SCAN relaxation (16 atoms, 9×9×9 k-mesh, spin-polarised, 2 steps): 16 min on 32 vCPUs (AMD EPYC).", "VASP, r²SCAN single point with band energies (16 atoms, 9×9×9 k-mesh, bands at 103 k-points, spin-polarised): 24 min on 16 vCPUs (AMD EPYC).", "Together these used 15 vCPU-hours."]}}], "notes_on_the_results": {"notes": ["By their coarse meshes of k-points, the list's energies can be several meV off.", "The magnetic order is undecided, since the lowest states are too close to rank with confidence. The values are for one of them. Spins are opposed in half of the Ti–Ti pairs at 2.99 Å and in all at 4.23 Å. The spins form alternating (111) layers, 2.4 Å apart. The pairs that N bridges at over 140° are Ti–N–Ti at 4.23 Å (180°), all opposed. Only some starts reach its moments, and DFT often gives such a metal moments that the real one lacks, so this one's may not be real.", "This is the lowest state found from six collinear starts. The list's distances and energies, per Ti, are from rougher runs with fewer k-points, on the structure relaxed from parallel spins. With the full k-points, and relaxed only where that promised a gain, this state lies 0.4 meV per Ti below the state without moments. Relaxing this order promised next to no gain, so its structure is the one to which the parallel start relaxed."]}}